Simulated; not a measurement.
{"formula": "Pd3Au", "space_group": "Imm2", "property": "electric field gradients and quadrupole couplings", "method": {"name": "r²SCAN", "program": "our DFT code", "known_error": "These runs use our DFT code's usual PAW data, as the ground state did."}, "notes": ["The gradients are for atoms at rest. Vzz is the tensor's principal value of largest size. A coupling is the size of eQVzz/h, for the isotope's tabulated quadrupole moment Q (Stone, IAEA, INDC(NDS)-0833, 2021). A site's number counts its element's sites in the structure's order.", "Spin–orbit coupling is left out, which can move the gradients at and beside Au. In our tests it moved some heavy elements' by next to nothing, and Bi's in Bi₂Se₃ by over half.", "The gradients are those of the magnetic state, whose order, uneven filling of the orbitals or slight distortion can give a site a gradient or an asymmetry that the structure's symmetry forbids. Where it makes a site's atoms differ, the largest is given. An NQR line leaves out the hyperfine field of that order, which would split it."], "caution": "Some of these results are doubtful; see the notes after them.", "values": {"sites": {"Pd1": {"Vzz_1e21_V_per_m2": -2.11, "asymmetry": 0.31, "isotope": "105Pd", "quadrupole_coupling_size_MHz": 33.6, "highest_NQR_line_MHz": 9.91}, "Pd2": {"Vzz_1e21_V_per_m2": -3.35, "asymmetry": 0.05, "isotope": "105Pd", "quadrupole_coupling_size_MHz": 53.5, "highest_NQR_line_MHz": 16.0}, "Au": {"Vzz_1e21_V_per_m2": 1.09, "asymmetry": 0.8, "Vzz_axis": "along b", "isotope": "197Au", "quadrupole_coupling_size_MHz": 14.4, "highest_NQR_line_MHz": 7.9}}}, "structure": {"cell": {"a": 2.788, "b": 9.291, "c": 4.831}, "sites": [["Pd", "2a", 0, 0, 0], ["Pd", "4d", 0, 0.2515, 0.3297], ["Au", "2b", 0, 0.5, 0.9988]], "relaxed_in": "r²SCAN", "starting_structure": "a calculated one from the Alexandria database"}, "ground_state": {"method": "r²SCAN", "program": "our DFT code", "energy_above_hull_meV_per_atom": 42, "magnetic_order": "ferromagnetic"}, "notes_on_the_results": {"notes": ["By Löwdin's projections in our DFT code, Au's d orbitals hold 9.73 electrons, and dxy + dx²−y² − (dxz + dyz)/2 − dz² is −0.01, with z along the axis of Vzz. These counts move charge from anions to cations, so they compare only between sites with like neighbours, and to about 0.03 electron. A positive imbalance makes Vzz more positive, but uneven p orbitals, which aren't counted, often outweigh it.", "The gradient at Pd1 and Pd2 is what is left of large parts that cancel. In our repeats of gradients over 0.3 × 10²¹ V/m² that passed our other checks, our DFT code's and VASP's sizes differed by over a quarter at 3 of 36 sites of Pd.", "The gradient at Au is less sure than the known error says. Those of linear gold(I) were 11 to 38% too small, and those of square-planar gold(III) up to 1.9 mm/s off, most of all where the measured one is near zero.", "At Pd1 and Pd2, a coarser mesh of k-points may change the gradient by up to a quarter, or by 0.04 × 10²¹ V/m² where it is small.", "The remaining notes are on the crystal's structure and ground state.", "Another structure of this formula, one built by analogy with a form of Pd₃Cu, in space group I4/mmm, lies 42 meV per atom below the crystal.", "DFT often gives a metal weak moments that the real one lacks, so this one's may not be real."]}, "run_times": {"this_property": ["Our DFT code, r²SCAN single point with electric field gradients (4 atoms, 16,464 k-points, spin-polarised): 4.5 min on 16 vCPUs (Intel Xeon).", "Our DFT code, r²SCAN single point with electric field gradients on a coarser k-mesh as a check (4 atoms, 6,480 k-points, spin-polarised): 65 s on 16 vCPUs (Intel Xeon).", "Our DFT code, r²SCAN single point (4 atoms, 3,456 k-points, spin-polarised): 29 s on 16 vCPUs (AMD EPYC).", "Together these used 97 vCPU-minutes."]}}